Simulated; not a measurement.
{"step": "CH3CN* + O* → CH2CN* + OH*", "face": "Cu(111)", "about": "Part of a network of reactions for the thermal atomic layer deposition of Cu on itself. The slab was cut from the crystal at rev-vdW-DF2's lattice (a = 3.608 Å), and is 6.2 Å thick, with its lowest 50% of atoms held. In rev-vdW-DF2's tests of this slab with Cl, CO and an adatom, a finer k-mesh than the energies' moved an energy of adsorption by up to 0.02 eV (1.4%), a wider cell (where the site was the same) by 0.03 eV (2.2%), and more held layers by 0.04 eV (3.0%), where the percentages are of those energies' mean size.", "method": "Plane-wave PAW DFT in our DFT code. rev-vdW-DF2 made the structures and vibrations, from starts that learned potentials proposed, and r²SCAN+rVV10, optB88-vdW and RPBE are single points on those structures. optB88-vdW is close kin to rev-vdW-DF2, so their agreement shows little, and RPBE has no dispersion, so it binds large fragments too weakly. A star marks what is adsorbed. Each fragment is alone in its cell on a clean face, where a film that grows is crowded and rough. Energies are electronic, with no zero-point energy unless they say so. The slab is Cu64, with its lowest 32 atoms held, in a cell of 0.90 nm² by 25 Å, with a dipole correction. Its k-mesh is 2×2 shifted for structures and 4×4 shifted for energies, which are extrapolated from a Gaussian smearing of 0.2 eV. Each energy had a search for lower electronic states. rev-vdW-DF2's also tested for a magnet, and the other methods have spin only where it found one. Wavenumbers are with the slab held still, so by the reduced mass the stretch of a bond to one of its atoms is too low, by up to about half where that atom is much the lighter. Reactants and products are each at their lowest found, and apart, from runs that aren't among those timed here. Atoms count as bonded within 1.22 times the sum of their covalent radii plus 0.1 Å, and hollows of different stacking aren't told apart.", "search": "The learned potential PET-MAD began 18 scans and 40 guesses with the bonds half made, and refined the lowest, which it also tried at 24 other places. Another learned potential climbed from 32 copies of the lowest tops. DFT tried 3 of the lowest paths, and a lower one may exist. Moves between sites and conformers are taken to be faster than the step. One calculator jumped between all these structures, which is the likely cause of any warning on its trajectory's energy.", "known_errors": ["Against 15 barriers of small molecules on Ru, Rh, Ir and NiAl, derived from measurements (three are those of functionals that match molecular beams, one of them RPBE), the mean absolute error was 0.41 eV (46% of the mean size) in rev-vdW-DF2, 0.50 (55%) in r²SCAN+rVV10, 0.35 (39%) in optB88-vdW and 0.16 (18%) in RPBE. On average rev-vdW-DF2 put the 7 from the gas 0.56 eV (77%) too low, the 5 splittings on the surface 0.29 eV (31%) too low and the 3 recombinations 0.28 eV (22%) too high. In rev-vdW-DF2, 29 differences between them of over 0.2 eV (0.87 on average) were 58% off, and 86% had the right sign. So rev-vdW-DF2 missed our pass mark (0.2 eV and 25%, with differences under 50% off and 85% right in sign). RPBE met it. Trends between faces are barely tested. No measured case had a halogen, a precursor or a large ligand, or was on Mo or a silicide.", "A random 162 steps were searched again on PET-MAD alone, about three times as hard and from another seed. In rev-vdW-DF2 its top was over 0.1 eV lower (about 14% of a typical barrier) in 24, and that much higher in 11. Only 10 of the lower ones were converged saddles that lead to the products, and those were at most 0.5 eV lower.", "As a test of the program alone, VASP made r²SCAN+rVV10 single points on the same structures for 1099 steps of smaller fragments without spin. Its barriers differed from our DFT code's by a mean 0.004 eV (0.6% of their mean size), and by at most 0.03."], "outcome": "The top is a saddle that was converged on DFT's forces, with a negative curvature along its mode. DFT relaxations from its two sides gave the structures before and after it. Those could stop at 0.05 eV/Å, so either may be a shelf and no true minimum.", "top_above_the_reactants_eV": {"rev-vdW-DF2": 0.25, "r²SCAN+rVV10": 0.22, "optB88-vdW": 0.27, "RPBE": 0.4, "range": "0.18 eV, 63% of their mean size (0.05 eV without RPBE)"}, "reaction_energy_eV": {"rev-vdW-DF2": 0.0, "r²SCAN+rVV10": -0.18, "optB88-vdW": 0.02, "RPBE": 0.31, "range": "0.49 eV, 384% of their mean size (0.20 eV without RPBE)", "signs": "differ, but only by RPBE's"}, "rates": {"about": "By transition-state theory, at kT/h over the highest in free energy of the top and the two sides, with no tunnelling, diffusion or count of equivalent paths. Where two fragments meet, a constant is per site, and is to be multiplied by both coverages. The adsorbate's atoms vibrate harmonically on a rigid slab, with imaginary modes and those under 50 cm⁻¹ raised to that, which understates the entropy of what is loosely bound.", "°C": [200, 300, 400], "forward": {"rev-vdW-DF2_zero_point_change_to_the_top_eV": -0.13, "rev-vdW-DF2_prefactor_over_the_top_at_300_°C_per_s": "3.3e+11", "log10_rate_constant_per_s": {"rev-vdW-DF2": [10.2, 10.4, 10.6], "r²SCAN+rVV10": [10.6, 10.7, 10.9], "optB88-vdW": [10.0, 10.3, 10.5], "RPBE": [8.6, 9.1, 9.5], "range": [2.0, 1.6, 1.4], "range_without_RPBE": [0.6, 0.4, 0.4]}}, "backward": {"rev-vdW-DF2_zero_point_change_to_the_top_eV": -0.08, "rev-vdW-DF2_prefactor_over_the_top_at_300_°C_per_s": "2.2e+12", "log10_rate_constant_per_s": {"rev-vdW-DF2": [10.5, 10.8, 11.0], "r²SCAN+rVV10": [8.9, 9.5, 9.9], "optB88-vdW": [10.5, 10.8, 11.0], "RPBE": [12.2, 12.2, 12.2], "range": [3.3, 2.7, 2.3], "range_without_RPBE": [1.6, 1.3, 1.1]}}}, "in_rev-vdW-DF2": {"apart": {"CH3CN*": "N to 1 Cu", "O*": "O to 3 Cu", "CH2CN*": "C to 1 Cu; N to 1 Cu", "OH*": "O to 3 Cu"}, "along_the_path": {"before": {"eV_against_the_top_on_the_structures_mesh": -0.46, "parting_C1–H4_Å": 1.11, "forming_H4–O7_Å": 2.12, "bonded": "N to 1 Cu; O to 3 Cu"}, "top": {"eV_against_the_top_on_the_structures_mesh": 0.0, "parting_C1–H4_Å": 1.58, "forming_H4–O7_Å": 1.11, "bonded": "N to 1 Cu; O to 3 Cu"}, "after": {"eV_against_the_top_on_the_structures_mesh": 0.0, "parting_C1–H4_Å": 1.74, "forming_H4–O7_Å": 1.05, "bonded": "N to 1 Cu; O to 3 Cu"}}, "at_the_top": {"bonds_to_the_slab_Å": {"N6–Cu(s)": [1.93], "O7–Cu(s)": [1.97, 1.97, 1.98]}, "own_bonds_Å": {"C1–H2": 1.09, "C1–H3": 1.09, "C1–C5": 1.38, "C5–N6": 1.19, "H4–O7": 1.11}, "bader_charge_e": -1.07, "bader_charges_e": {"C1": -0.07, "H2": 0.06, "H3": 0.06, "H4": 0.5, "C5": 0.78, "N6": -1.3, "O7": -1.1}, "work_function_eV": {"clean": 5.02, "with_it": 4.71}, "d_band_centre_of_the_bonded_atoms_when_clean_eV": -2.44, "largest_move_of_a_slab_atom_Å": 0.14, "wavenumbers_cm-1": "240i 48 99 118 263 286 306 370 396 437 510 654 1010 1027 1067 1131 1377 1410 2122 3025 3099", "structure_Å": "C1 0.00 0.00 3.55; H2 -0.82 0.52 4.06; H3 0.92 -0.09 4.14; H4 0.35 0.88 2.29; C5 -0.35 -1.10 2.80; N6 -0.61 -1.94 2.00; O7 0.50 1.27 1.27; Cu(s) -0.78 -2.43 0.14; Cu(s) 0.52 -0.24 0.00; Cu(s) -0.85 2.06 0.08; Cu(s) 1.87 2.06 0.08"}}, "notes_on_the_results": {"doubts": ["The minimum just before the top, with the reactants side by side, lies 0.20 eV below them apart, so the barrier from there is that much higher."]}, "run_times": ["a search for a fragment's poses with the learned potential PET-MAD (70 atoms): 422 s on 16 vCPUs (AMD EPYC).", "a search for a step's saddles with the learned potential PET-MAD (71 atoms): 465 s on 16 vCPUs (Intel Xeon).", "rev-vdW-DF2 search for a saddle and its ends in our DFT code, with the learned potential PET-MAD choosing the steps (71 atoms): 815 s on 16 vCPUs (AMD EPYC).", "rev-vdW-DF2 relaxation of a slab in our DFT code (64 atoms): 33 s on 16 vCPUs (AMD EPYC).", "rev-vdW-DF2 single point on a slab in our DFT code, with a search for lower electronic states, 3 runs (64 to 71 atoms): 22 to 453 s each on 16 vCPUs (AMD EPYC).", "r²SCAN+rVV10 single point on a slab in our DFT code, with a search for lower electronic states, 2 runs (64 to 71 atoms): 210 to 341 s each on 16 vCPUs (AMD EPYC).", "optB88-vdW single point on a slab in our DFT code, with a search for lower electronic states, 2 runs (64 to 71 atoms): 73 to 250 s each on 16 vCPUs (Intel Xeon).", "RPBE single point on a slab in our DFT code, with a search for lower electronic states, 2 runs (64 to 71 atoms): 50 to 366 s each on 16 vCPUs (AMD EPYC, Intel Xeon).", "searches for saddles and their ends with a learned potential, and not DFT (71 atoms): 24 s on one shared H100.", "rev-vdW-DF2 force constants of an adsorbate by finite differences in our DFT code, 2 runs (71 atoms): 467 to 645 s each on 16 vCPUs (AMD EPYC, Intel Xeon)."]}